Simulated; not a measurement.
{"formula": "SiO2", "space_group": "C222_1", "property": "orbital make-up of the electronic states", "method": {"name": "r²SCAN, with Löwdin's projections of the states", "program": "our DFT code", "known_error": "In our tests on 61 crystals, our DFT code and VASP agreed within 0.05 eV on a centre and 1 point on a share nine times in ten, but another choice of orbitals often changes a share by 10 to 60% of itself, and typically moves a centre by 0.1 eV, or by 0.3 for an early metal's d and 0.7 for a metal's p."}, "notes": ["Our DFT code projects the states on free atoms' orbitals, made orthogonal by Löwdin's method, and our own script averages over energy, so counts and shares are approximate.", "A shell's centre is the mean energy of the middle 80% of its filled states, over all its element's atoms, and its marks are the means around their 10% and 90% points. Its count includes its share of the bonds, so a formally empty shell has one too.", "What a shell has below the lowest energy that is counted, as in the 2s bands of N, O and F, is left out, so its count can be short.", "Energies are from the valence-band top, and states are counted down to −12 eV. A shell may have gaps between its marks, so its centre is a mean and needn't be a level. Weight in a distant band can pull a mark far out, and the centre too.", "The shares of the highest filled and the lowest empty state are means over any states that are degenerate with them. Those within 0.3 eV can differ, since a flatter band nearby can outweigh that state.", "The remaining notes are on the crystal's structure and ground state.", "A crystal with this formula and space group has been made, but this one began from another, predicted structure, and needn't have the same arrangement of atoms.", "The gap in r²SCAN is typically 20 to 30% too narrow, by our tests."], "caution": "Some of these results are doubtful; see the notes after them.", "values": {"filled_shells": {"Si 3p": {"electrons_per_atom": 0.9, "centre_eV": -4.62, "lower_mark_eV": -6.9, "upper_mark_eV": -1.9}, "O 2p": {"electrons_per_atom": 5.2, "centre_eV": -2.73, "lower_mark_eV": -6.8, "upper_mark_eV": -0.5}}, "shares_within_0.3_eV_of_the_valence_band_top_percent": {"O 2p": 98, "Si 3p": 1, "the rest": 1}, "shares_within_0.3_eV_of_the_conduction_band_bottom_percent": {"Si 3p": 6, "O 2p": 2, "the rest": 91}, "shares_of_the_highest_filled_state_percent": {"O 2p": 99, "the rest": 1}, "shares_of_the_lowest_empty_state_percent": {"O 2p": 1, "the rest": 99}}, "structure": {"cell": {"a": 4.934, "b": 8.811, "c": 8.219}, "sites": [["Si", "8c", 0.0892, 0.1639, 0.0629], ["O", "4a", 0.1905, 0, 0], ["O", "4b", 0, 0.1541, 0.25], ["O", "8c", 0.1635, 0.2174, 0.5478]], "relaxed_in": "r²SCAN", "starting_structure": "a calculated one from the Alexandria database"}, "ground_state": {"method": "r²SCAN", "program": "our DFT code", "energy_above_hull_meV_per_atom": 9, "magnetic_order": "none"}, "notes_on_the_results": {"notes": ["The rest of the states lies in shells that aren't named, such as most elements' outer s, or in no orbital, as between the atoms. At the conduction-band bottom it is so large that the named shells are a poor description.", "The remaining notes are on the crystal's structure and ground state.", "The crystal lies 9 meV per atom above another structure of this formula, a measured one (COD 9005017) in space group P3_221."]}, "run_times": {"this_property": ["Our DFT code, r²SCAN single point with density of states (12 atoms, 108 k-points, 1,183-point k-mesh for the density of states): 26 s on 16 vCPUs (Intel Xeon)."]}}